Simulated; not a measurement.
{"formula": "EuPtSi", "space_group": "P2_13", "property": "Bader charges", "method": {"name": "r²SCAN, with Bader's analysis of the density", "program": "our DFT code", "known_error": "In our tests on over 100 crystals, our DFT code's and VASP's mean charges of an element differed by 0.01 e in the median, and by about 0.3 e at most, in perchlorates, where our DFT code's match a calculation with all the electrons."}, "notes": ["A Bader charge is not an oxidation state: in a salt it's usually smaller, and in an alloy it also counts how the atoms share the space.", "Our own script averages the atoms' charges, and gives any maximum of the density on a bond between two like atoms of a non-metal or metalloid to those atoms.", "Electrons between the atoms, as in an electride, count as an atom's unless the density has a maximum there.", "The values leave out spin–orbit coupling.", "The remaining notes are on the crystal's structure and ground state.", "r²SCAN puts Eu's filled 4f levels too high, which narrows the gap of a compound of divalent Eu or closes it, and its volume can be 5% too small.", "r²SCAN can choose the wrong magnetic order in a metal."], "caution": "The crystal's structure or ground state is in some doubt; see the notes after the results.", "values": {"mean_charges_e": {"Eu": 1.38, "Pt": -2.23, "Si": 0.84}, "mean_basin_volumes_Å3": {"Eu": 20.5, "Pt": 30.5, "Si": 15.1}}, "structure": {"cell": {"a": 6.419}, "sites": [["Eu", "4a", 0.1241, 0.1241, 0.1241], ["Pt", "4a", 0.8336, 0.8336, 0.8336], ["Si", "4a", 0.4153, 0.4153, 0.4153]], "relaxed_in": "r²SCAN", "starting_structure": "a calculated one from the Materials Project"}, "ground_state": {"method": "r²SCAN", "program": "our DFT code", "energy_above_hull_meV_per_atom": 0, "magnetic_order": "ferromagnetic", "kind_of_order_is_decided_in_this_method": false}, "notes_on_the_results": {"notes": ["The remaining notes are on the crystal's structure and ground state.", "Learned potentials relaxed some other structures of this formula and put them higher, and DFT didn't calculate them, so one may still be lower.", "The magnetic order is undecided, since the lowest states are too close to rank with confidence.", "Spin–orbit coupling takes the ground state's density of states at the Fermi level from 0.50 to 1.16 per eV per atom. So large a change may come from a sharp peak, and is then unreliable."]}, "run_times": {"this_property": ["Our DFT code, r²SCAN single point with Bader charges (12 atoms, 432 k-points, spin-polarised): 41 s on 16 vCPUs (AMD EPYC)."]}}